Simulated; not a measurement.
{"material": "amorphous Sb₂₁Te₅₄.₅Se₂₄.₅", "family": "chalcogenide glasses", "design": {"Ge": 0, "As": 0, "Sb": 21, "Si": 0, "Ga": 0, "chalcogens": {"Te": 69, "Se": 31}}, "nominal_atomic_percent": {"Sb": 21, "Te": 54.51, "Se": 24.49}, "method": "A learned potential (a NEP fitted to r²SCAN-D3) cooled 16 melts of about 400 atoms from 1400 K at 0.5 K/ps in LAMMPS. The melts were cooled under 0.1 GPa, which was then released. The densities and neighbours are the potential's, at 300 K, over the 16 that stayed amorphous. The mean coordination counts an atom's neighbours, which lie within 1.18 times the sum of the covalent radii. The neighbours are counted in the same way. The rest are means over small cells, which the potential quenched faster. r²SCAN-D3 in the DFT code relaxed the atoms without spin, in a cell whose volume the potential had set, and HSE06 was run on the result. A gap lies between a cell's highest filled and lowest empty levels at Γ. The gap without tail states leaves about four orbitals per hundred atoms out of each band. The formation energy is from the elements' crystals, with no correction. The quench is many orders of magnitude faster than any real melt's, and the glass has no hydrogen or pores, so a deposited film may be denser or lighter. This composition may crystallise or unmix when it is really melted. In tests r²SCAN-D3 lowered the potential's resting cells by 20 to 75 meV/atom, so the potential's structures are approximate. No glass with Sb and without Ge was compared with measurements. In such selenides this potential has given Sb four Se at 2.72 Å, where measured Ge–Ga–Sb–Se glasses have three at 2.58 Å, so this network may be its artefact.", "check_against_measurements": {"summary": "This method's density was compared with 44 bulk chalcogenide glasses. It was 5% low on average and 12% low at worst, and a change between any two was off by 4.4% (root mean square). Between like glasses of one series it did no better than keeping the volume of an atom constant. The error follows the composition, for a reason that is unchecked. Ge–As–Se glasses with at most 25% Ge and at least 60% Se were 6 to 10% too light and GeS₂ 12%, while selenides with 33 to 40% Ge were within 2%, glasses with Ga within about 3%, and tellurides 0 to 5% too light. The number density is the same quantity over the known mean mass, so it has the same errors. No deposited film was compared, and nor was any gap, formation energy or coordination number.", "properties": {"density": {"bar": "met", "least_change_taken_as_resolved": "13%"}, "number density": {"bar": "met", "least_change_taken_as_resolved": "13%"}}}, "density_g_per_cm3": {"mean": 5.658, "standard_error": 0.006}, "atoms_per_nm3": {"mean": 29.767, "standard_error": 0.032}, "mean_coordination": {"mean": 2.691, "standard_error": 0.012}, "formation_energy_ev_per_atom": {"mean": -0.008, "standard_error": 0.004}, "r2scan_gap_ev": {"mean": 0.301, "standard_error": 0.046}, "r2scan_gap_without_tail_states_ev": {"mean": 0.944, "standard_error": 0.03}, "hse06_gap_ev": {"mean": 0.437, "standard_error": 0.057}, "hse06_gap_without_tail_states_ev": {"mean": 1.229, "standard_error": 0.038}, "each_glass_density_g_per_cm3": [5.674, 5.679, 5.609, 5.685, 5.667, 5.678, 5.664, 5.647, 5.686, 5.668, 5.636, 5.616, 5.648, 5.627, 5.667, 5.673], "neighbours": {"Sb": {"Se": {"number": 2.304, "distance_angstrom": 2.699}, "Te": {"number": 1.485, "distance_angstrom": 3.004}}, "Se": {"Sb": {"number": 1.974, "distance_angstrom": 2.699}, "Se": {"number": 0.005, "distance_angstrom": 2.469}, "Te": {"number": 0.221, "distance_angstrom": 2.656}}, "Te": {"Sb": {"number": 0.572, "distance_angstrom": 3.004}, "Se": {"number": 0.099, "distance_angstrom": 2.656}, "Te": {"number": 1.817, "distance_angstrom": 2.917}}}, "small_cells": {"asked": 6, "relaxed": 6, "with_hse06": 6, "whose_relaxation_ended_early": 0, "with_crystalline_order": 0}, "run_times": ["a learned potential's quench at 0.5 K/ps in LAMMPS, 4 melts to a run, 4 runs (400 atoms): 4,417 to 4,743 s each on 4 vCPUs (Intel Xeon).", "a learned potential's quench of 6 small cells in LAMMPS (77 atoms): 227 s on 4 vCPUs (AMD EPYC).", "r²SCAN-D3 relaxation, 6 runs (77 to 83 atoms): 301 to 667 s each on 16 vCPUs (AMD EPYC, Intel Xeon).", "r²SCAN-D3 single point, 6 runs (77 to 83 atoms): 9 to 18 s each on 16 vCPUs (AMD EPYC, Intel Xeon).", "HSE06 single point, 6 runs (77 to 83 atoms): 32 to 71 s each on 16 vCPUs (AMD EPYC, Intel Xeon)."]}